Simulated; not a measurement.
{"formula": "Al3BN4", "space_group": "Cm", "property": "orbital make-up of the electronic states", "method": {"name": "r²SCAN, with Löwdin's projections of the states", "program": "our DFT code", "known_error": "In our tests on 61 crystals, our DFT code and VASP agreed within 0.05 eV on a centre and 1 point on a share nine times in ten, but another choice of orbitals often changes a share by 10 to 60% of itself, and typically moves a centre by 0.1 eV, or by 0.3 for an early metal's d and 0.7 for a metal's p."}, "notes": ["Our DFT code projects the states on free atoms' orbitals, made orthogonal by Löwdin's method, and our own script averages over energy, so counts and shares are approximate.", "A shell's centre is the mean energy of the middle 80% of its filled states, over all its element's atoms, and its marks are the means around their 10% and 90% points. Its count includes its share of the bonds, so a formally empty shell has one too.", "What a shell has below the lowest energy that is counted, as in the 2s bands of N, O and F, is left out, so its count can be short.", "Energies are from the valence-band top, and states are counted down to −12 eV. A shell may have gaps between its marks, so its centre is a mean and needn't be a level. Weight in a distant band can pull a mark far out, and the centre too.", "The shares of the highest filled and the lowest empty state are means over any states that are degenerate with them. Those within 0.3 eV can differ, since a flatter band nearby can outweigh that state.", "The remaining notes are on the crystal's structure and ground state.", "The gap in r²SCAN is typically 20 to 30% too narrow, by our tests."], "caution": "Some of these results are doubtful; see the notes after them.", "structure": {"cell": {"a": 10.835, "b": 2.993, "c": 5.17, "beta": 117.64}, "sites": [["Al", "2a", 0, 0, 0], ["Al", "2a", 0.2391, 0, 0.5791], ["Al", "2a", 0.4838, 0, 0.4781], ["B", "2a", 0.7332, 0, 0.0493], ["N", "2a", 0.0495, 0, 0.3857], ["N", "2a", 0.2869, 0, 0.2625], ["N", "2a", 0.5668, 0, 0.8904], ["N", "2a", 0.7998, 0, 0.8281]], "relaxed_in": "r²SCAN", "starting_structure": "an ordered model of a disordered alloy, made by putting other elements into a structure from the Materials Project or the Crystallography Open Database and relaxing it with the learned potential PET-OMat"}, "values": {"filled_shells": {"Al 3p": {"electrons_per_atom": 0.8, "centre_eV": -3.34, "lower_mark_eV": -6.1, "upper_mark_eV": -1.0}, "B 2p": {"electrons_per_atom": 1.3, "centre_eV": -3.86, "lower_mark_eV": -6.0, "upper_mark_eV": -1.8}, "N 2p": {"electrons_per_atom": 4.5, "centre_eV": -2.78, "lower_mark_eV": -5.9, "upper_mark_eV": -0.7}}, "shares_within_0.3_eV_of_the_valence_band_top_percent": {"N 2p": 93, "Al 3p": 3, "B 2p": 1, "the rest": 2}, "shares_within_0.3_eV_of_the_conduction_band_bottom_percent": {"Al 3p": 31, "B 2p": 8, "N 2p": 7, "the rest": 55}, "shares_of_the_highest_filled_state_percent": {"N 2p": 96, "B 2p": 1, "Al 3p": 1, "the rest": 2}, "shares_of_the_lowest_empty_state_percent": {"Al 3p": 22, "B 2p": 5, "N 2p": 4, "the rest": 68}}, "ground_state": {"method": "r²SCAN", "program": "our DFT code", "energy_above_hull_meV_per_atom": 259, "magnetic_order": "none"}, "notes_on_the_results": {"notes": ["The rest of the states lies in shells that aren't named, such as most elements' outer s, or in no orbital, as between the atoms. At the conduction-band bottom it is so large that the named shells are a poor description."]}, "run_times": {"this_property": ["Our DFT code, r²SCAN single point with density of states (8 atoms, 486 k-points, 4,332-point k-mesh for the density of states): 20 s on 16 vCPUs (AMD EPYC)."]}}